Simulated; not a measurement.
{"material": "amorphous La₀.₈Al₀.₂O₁.₂₉N₀.₁₄ on 4H-SiC", "family": "amorphous insulators on GaN and silicon carbide", "design": {"channel": "4H-SiC", "host": "La", "guest": "Al", "share": 0.2, "nitrogen": 0.1}, "what": "one periodic stack of amorphous La₀.₈Al₀.₂O₁.₂₉N₀.₁₄ and 4H-SiC(0001), with two interfaces", "formula": "Al7La29C120H24N6O57Si120", "method": "Quenched from the melt with the learned potential PET-MAD, and partly relaxed in r²SCAN with the channel's inner planes held. The barriers use this stack's line-up, HSE06 edges for the channel, and dielectric-dependent PBE0 edges for the vibrating glass. The channel is two mirrored halves, whose backs are capped with hydrogen and face each other across a gap.", "check_against_measurements": {"summary": "Barriers for holes were compared with 18 photoemission values from three groups, mostly of simple oxides on GaN. A change of insulator within one group's values was 0.63 eV off, against 1.03 eV for predicting no change, but among the metal oxides alone it was hardly better than predicting no change. Barriers for electrons failed the same check (1.6 eV off, no better than no change), and oxynitrides, the interface's own dipole and the other properties are unchecked.", "properties": {"barrier for holes": {"bar": "missed, with an error in a change of 0.63 eV, where 0.5 was allowed and predicting no change gives 1.03", "least_change_taken_as_resolved": "0.65 eV"}}, "failed": {"barrier for electrons": "an error in a change of 1.63 eV, against a bar of 0.50 and 1.60 for predicting no change"}}, "known_limit": "Against 12 measured cases on GaN and SiC, ten of this method's conduction edges were within about 0.8 eV, as often high as low. MgO's was about 3 eV too low, and that of an oxide of Al and Ti 1.5 eV too high. So a change in the barrier for electrons between insulators was no better than predicting none.", "caveats": ["By our own rule, a cell is partly crystallised if its cations' strongest Bragg peak is over half a perfect crystal's. Glassy ones have 0.15 to 0.4 of it, and some lie between.", "The hybrid's gaps of these glasses can miss those of real films by about 2 eV either way. Silica's is 9.9 eV against a measured 8.9 (Afanas'ev and Stesmans, 2000), and MgO's barriers on GaN are 2.3 eV for holes and 0.1 for electrons, against a measured 1.2 and 2.8 (Supardan and colleagues, 2019)."], "quench_ps": 13.8, "partly_crystallised": false, "strongest_bragg_peak_of_the_cations": 0.394, "barriers_ev": {"electrons": -0.39, "holes": 1.421}, "r2scan_gap_at_one_k_point_ev": 1.891, "largest_force_left_ev_angstrom": 0.042, "structure_from_learned_potential": {"lattice_angstrom": [[9.228, 5.328, 0.0], [-9.228, 5.328, 0.0], [0.0, 0.0, 45.928]], "sites_fractional": [["Si", 0.997, 0.5009, 0.5994], ["Si", 0.1655, 0.8311, 0.5981], ["Si", 0.9996, 0.9982, 0.5938], ["Si", 0.168, 0.3296, 0.5982], ["Si", 0.3345, 0.6637, 0.5984], ["Si", 0.3336, 0.1647, 0.5946], ["Si", 0.4969, 0.4955, 0.5968], ["Si", 0.6687, 0.839, 0.5979], ["Si", 0.5045, 0.0059, 0.5963], ["Si", 0.6653, 0.3356, 0.5978], ["Si", 0.8286, 0.6667, 0.5979], ["Si", 0.8366, 0.1679, 0.5968], ["C", 0.1666, 0.6648, 0.5849], ["C", 0.333, 0.9973, 0.5828], ["C", 0.1671, 0.1663, 0.582], ["C", 0.332, 0.4977, 0.5837], ["C", 0.4998, 0.8341, 0.5841], ["C", 0.4996, 0.3321, 0.5826], ["C", 0.6634, 0.6675, 0.584], ["C", 0.8336, 0.001, 0.5826], ["C", 0.6708, 0.171, 0.5831], ["C", 0.8325, 0.5015, 0.5842], ["C", 0.9984, 0.8294, 0.5829], ["C", 0.0027, 0.336, 0.5846], ["Si", 0.1665, 0.6661, 0.5428], ["Si", 0.333, 0.999, 0.5418], ["Si", 0.1668, 0.1672, 0.5413], ["Si", 0.3328, 0.4996, 0.5423], ["Si", 0.4997, 0.8331, 0.5424], ["Si", 0.5003, 0.3333, 0.5417], ["Si", 0.666, 0.667, 0.5424], ["Si", 0.8328, 1.0, 0.5416], ["Si", 0.6676, 0.1678, 0.542], ["Si", 0.8334, 0.5003, 0.5426], ["Si", 0.9996, 0.8319, 0.5419], ["Si", 0.0007, 0.3344, 0.5427], ["C", 0.1667, 0.5, 0.5283], ["C", 0.3333, 0.8333, 0.5283], ["C", 0.1667, 1.0, 0.5283], ["C", 0.3333, 0.3333, 0.5283], ["C", 0.5, 0.6667, 0.5283], ["C", 0.5, 0.1667, 0.5283], ["C", 0.6667, 0.5, 0.5283], ["C", 0.8333, 0.8333, 0.5283], ["C", 0.6667, 1.0, 0.5283], ["C", 0.8333, 0.3333, 0.5283], ["C", 0.0, 0.6667, 0.5283], ["C", 0.0, 0.1667, 0.5283], ["Si", 0.1667, 0.5, 0.487], ["Si", 0.3333, 0.8333, 0.487], ["Si", 0.1667, 1.0, 0.487], ["Si", 0.3333, 0.3333, 0.487], ["Si", 0.5, 0.6667, 0.487], ["Si", 0.5, 0.1667, 0.487], ["Si", 0.6667, 0.5, 0.487], ["Si", 0.8333, 0.8333, 0.487], ["Si", 0.6667, 1.0, 0.487], ["Si", 0.8333, 0.3333, 0.487], ["Si", 0.0, 0.6667, 0.487], ["Si", 0.0, 0.1667, 0.487], ["C", 0.1667, 0.6667, 0.4733], ["C", 0.3333, 0.0, 0.4733], ["C", 0.1667, 0.1667, 0.4733], ["C", 0.3333, 0.5, 0.4733], ["C", 0.5, 0.8333, 0.4733], ["C", 0.5, 0.3333, 0.4733], ["C", 0.6667, 0.6667, 0.4733], ["C", 0.8333, 0.0, 0.4733], ["C", 0.6667, 0.1667, 0.4733], ["C", 0.8333, 0.5, 0.4733], ["C", 0.0, 0.8333, 0.4733], ["C", 0.0, 0.3333, 0.4733], ["Si", 0.1667, 0.6667, 0.4322], ["Si", 0.3333, 0.0, 0.4322], ["Si", 0.1667, 0.1667, 0.4322], ["Si", 0.3333, 0.5, 0.4322], ["Si", 0.5, 0.8333, 0.4322], ["Si", 0.5, 0.3333, 0.4322], ["Si", 0.6667, 0.6667, 0.4322], ["Si", 0.8333, 0.0, 0.4322], ["Si", 0.6667, 0.1667, 0.4322], ["Si", 0.8333, 0.5, 0.4322], ["Si", 0.0, 0.8333, 0.4322], ["Si", 0.0, 0.3333, 0.4322], ["C", 1.0, 0.5, 0.4186], ["C", 0.1667, 0.8333, 0.4186], ["C", 0.0, 0.0, 0.4186], ["C", 0.1667, 0.3333, 0.4186], ["C", 0.3333, 0.6667, 0.4186], ["C", 0.3333, 0.1667, 0.4186], ["C", 0.5, 0.5, 0.4186], ["C", 0.6667, 0.8333, 0.4186], ["C", 0.5, 1.0, 0.4186], ["C", 0.6667, 0.3333, 0.4186], ["C", 0.8333, 0.6667, 0.4186], ["C", 0.8333, 0.1667, 0.4186], ["Si", 1.0, 0.5, 0.3774], ["Si", 0.1667, 0.8333, 0.3774], ["Si", 0.0, 0.0, 0.3774], ["Si", 0.1667, 0.3333, 0.3774], ["Si", 0.3333, 0.6667, 0.3774], ["Si", 0.3333, 0.1667, 0.3774], ["Si", 0.5, 0.5, 0.3774], ["Si", 0.6667, 0.8333, 0.3774], ["Si", 0.5, 1.0, 0.3774], ["Si", 0.6667, 0.3333, 0.3774], ["Si", 0.8333, 0.6667, 0.3774], ["Si", 0.8333, 0.1667, 0.3774], ["C", 0.1667, 0.6667, 0.3637], ["C", 0.3333, 0.0, 0.3637], ["C", 0.1667, 0.1667, 0.3637], ["C", 0.3333, 0.5, 0.3637], ["C", 0.5, 0.8333, 0.3637], ["C", 0.5, 0.3333, 0.3637], ["C", 0.6667, 0.6667, 0.3637], ["C", 0.8333, 0.0, 0.3637], ["C", 0.6667, 0.1667, 0.3637], ["C", 0.8333, 0.5, 0.3637], ["C", 0.0, 0.8333, 0.3637], ["C", 0.0, 0.3333, 0.3637], ["H", 0.1667, 0.6667, 0.3404], ["H", 0.3333, 0.0, 0.3404], ["H", 0.1667, 0.1667, 0.3404], ["H", 0.3333, 0.5, 0.3404], ["H", 0.5, 0.8333, 0.3404], ["H", 0.5, 0.3333, 0.3404], ["H", 0.6667, 0.6667, 0.3404], ["H", 0.8333, 0.0, 0.3404], ["H", 0.6667, 0.1667, 0.3404], ["H", 0.8333, 0.5, 0.3404], ["H", 0.0, 0.8333, 0.3404], ["H", 0.0, 0.3333, 0.3404], ["Si", 0.0001, 0.5029, 0.9981], ["Si", 0.1646, 0.8364, 0.0008], ["Si", 0.0035, 0.0009, 0.0012], ["Si", 0.1708, 0.334, 0.9997], ["Si", 0.3321, 0.6659, 0.999], ["Si", 0.3395, 0.1662, 0.0019], ["Si", 0.5053, 0.4974, 0.9997], ["Si", 0.6617, 0.8253, 0.0002], ["Si", 0.5002, 0.9951, 0.999], ["Si", 0.6677, 0.3296, 0.9979], ["Si", 0.8364, 0.6713, 0.0005], ["Si", 0.8371, 0.1693, 0.9994], ["C", 0.1662, 0.6681, 0.0128], ["C", 0.3347, 0.9985, 0.0142], ["C", 0.1703, 0.1677, 0.0138], ["C", 0.3364, 0.5002, 0.0126], ["C", 0.4984, 0.8298, 0.0138], ["C", 0.5036, 0.332, 0.0141], ["C", 0.6681, 0.6644, 0.0142], ["C", 0.8333, 0.9983, 0.0124], ["C", 0.6686, 0.1648, 0.0131], ["C", 0.8332, 0.5004, 0.0123], ["C", 0.0001, 0.8352, 0.015], ["C", 0.0043, 0.3367, 0.0126], ["Si", 0.1665, 0.6667, 0.0544], ["Si", 0.3339, 0.9997, 0.055], ["Si", 0.1674, 0.1671, 0.0551], ["Si", 0.3339, 0.5002, 0.0543], ["Si", 0.4995, 0.8327, 0.0547], ["Si", 0.5011, 0.3332, 0.0549], ["Si", 0.6667, 0.6661, 0.055], ["Si", 0.8328, 0.9996, 0.0544], ["Si", 0.667, 0.1664, 0.0543], ["Si", 0.833, 0.4996, 0.0541], ["Si", 0.9998, 0.8335, 0.0555], ["Si", 0.0007, 0.3344, 0.0543], ["C", 0.1667, 0.5, 0.0684], ["C", 0.3333, 0.8333, 0.0684], ["C", 0.1667, 1.0, 0.0684], ["C", 0.3333, 0.3333, 0.0684], ["C", 0.5, 0.6667, 0.0684], ["C", 0.5, 0.1667, 0.0684], ["C", 0.6667, 0.5, 0.0684], ["C", 0.8333, 0.8333, 0.0684], ["C", 0.6667, 1.0, 0.0684], ["C", 0.8333, 0.3333, 0.0684], ["C", 0.0, 0.6667, 0.0684], ["C", 0.0, 0.1667, 0.0684], ["Si", 0.1667, 0.5, 0.1096], ["Si", 0.3333, 0.8333, 0.1096], ["Si", 0.1667, 1.0, 0.1096], ["Si", 0.3333, 0.3333, 0.1096], ["Si", 0.5, 0.6667, 0.1096], ["Si", 0.5, 0.1667, 0.1096], ["Si", 0.6667, 0.5, 0.1096], ["Si", 0.8333, 0.8333, 0.1096], ["Si", 0.6667, 1.0, 0.1096], ["Si", 0.8333, 0.3333, 0.1096], ["Si", 0.0, 0.6667, 0.1096], ["Si", 0.0, 0.1667, 0.1096], ["C", 0.1667, 0.6667, 0.1234], ["C", 0.3333, 0.0, 0.1234], ["C", 0.1667, 0.1667, 0.1234], ["C", 0.3333, 0.5, 0.1234], ["C", 0.5, 0.8333, 0.1234], ["C", 0.5, 0.3333, 0.1234], ["C", 0.6667, 0.6667, 0.1234], ["C", 0.8333, 0.0, 0.1234], ["C", 0.6667, 0.1667, 0.1234], ["C", 0.8333, 0.5, 0.1234], ["C", 0.0, 0.8333, 0.1234], ["C", 0.0, 0.3333, 0.1234], ["Si", 0.1667, 0.6667, 0.1645], ["Si", 0.3333, 0.0, 0.1645], ["Si", 0.1667, 0.1667, 0.1645], ["Si", 0.3333, 0.5, 0.1645], ["Si", 0.5, 0.8333, 0.1645], ["Si", 0.5, 0.3333, 0.1645], ["Si", 0.6667, 0.6667, 0.1645], ["Si", 0.8333, 0.0, 0.1645], ["Si", 0.6667, 0.1667, 0.1645], ["Si", 0.8333, 0.5, 0.1645], ["Si", 0.0, 0.8333, 0.1645], ["Si", 0.0, 0.3333, 0.1645], ["C", 1.0, 0.5, 0.1781], ["C", 0.1667, 0.8333, 0.1781], ["C", 0.0, 0.0, 0.1781], ["C", 0.1667, 0.3333, 0.1781], ["C", 0.3333, 0.6667, 0.1781], ["C", 0.3333, 0.1667, 0.1781], ["C", 0.5, 0.5, 0.1781], ["C", 0.6667, 0.8333, 0.1781], ["C", 0.5, 1.0, 0.1781], ["C", 0.6667, 0.3333, 0.1781], ["C", 0.8333, 0.6667, 0.1781], ["C", 0.8333, 0.1667, 0.1781], ["Si", 1.0, 0.5, 0.2193], ["Si", 0.1667, 0.8333, 0.2193], ["Si", 0.0, 0.0, 0.2193], ["Si", 0.1667, 0.3333, 0.2193], ["Si", 0.3333, 0.6667, 0.2193], ["Si", 0.3333, 0.1667, 0.2193], ["Si", 0.5, 0.5, 0.2193], ["Si", 0.6667, 0.8333, 0.2193], ["Si", 0.5, 1.0, 0.2193], ["Si", 0.6667, 0.3333, 0.2193], ["Si", 0.8333, 0.6667, 0.2193], ["Si", 0.8333, 0.1667, 0.2193], ["C", 0.1667, 0.6667, 0.233], ["C", 0.3333, 0.0, 0.233], ["C", 0.1667, 0.1667, 0.233], ["C", 0.3333, 0.5, 0.233], ["C", 0.5, 0.8333, 0.233], ["C", 0.5, 0.3333, 0.233], ["C", 0.6667, 0.6667, 0.233], ["C", 0.8333, 0.0, 0.233], ["C", 0.6667, 0.1667, 0.233], ["C", 0.8333, 0.5, 0.233], ["C", 0.0, 0.8333, 0.233], ["C", 0.0, 0.3333, 0.233], ["H", 0.1667, 0.6667, 0.2563], ["H", 0.3333, 0.0, 0.2563], ["H", 0.1667, 0.1667, 0.2563], ["H", 0.3333, 0.5, 0.2563], ["H", 0.5, 0.8333, 0.2563], ["H", 0.5, 0.3333, 0.2563], ["H", 0.6667, 0.6667, 0.2563], ["H", 0.8333, 0.0, 0.2563], ["H", 0.6667, 0.1667, 0.2563], ["H", 0.8333, 0.5, 0.2563], ["H", 0.0, 0.8333, 0.2563], ["H", 0.0, 0.3333, 0.2563], ["La", 0.0141, 0.6523, 0.8653], ["O", 0.1453, 0.8455, 0.9655], ["La", 0.7146, 0.9835, 0.9331], ["O", 0.3417, 0.1644, 0.9648], ["O", 0.9896, 0.5059, 0.6357], ["O", 0.3968, 0.5943, 0.8508], ["Al", 0.9482, 0.9228, 0.8123], ["O", 0.8638, 0.3171, 0.7867], ["O", 0.8395, 0.5021, 0.8304], ["N", 0.1454, 0.0444, 0.6837], ["O", 0.5535, 0.0025, 0.6974], ["O", 0.52, 0.6769, 0.7499], ["O", 0.8661, 0.8843, 0.918], ["O", 0.8527, 0.1763, 0.9638], ["O", 0.2865, 0.8011, 0.8501], ["La", 0.6061, 0.6626, 0.6643], ["La", 0.9064, 0.277, 0.8356], ["O", 0.1815, 0.2399, 0.7565], ["O", 0.3416, 0.7276, 0.7963], ["O", 0.3219, 0.1518, 0.6306], ["La", 0.9907, 0.2784, 0.7456], ["O", 0.5168, 0.4949, 0.9645], ["O", 0.1733, 0.3184, 0.634], ["O", 0.0291, 0.0101, 0.9645], ["O", 0.3107, 0.4523, 0.7004], ["La", 0.415, 0.2555, 0.879], ["O", 0.8132, 0.8263, 0.7864], ["Al", 0.9828, 0.8442, 0.9416], ["O", 0.193, 0.1495, 0.9125], ["O", 0.6449, 0.8036, 0.9651], ["Al", 0.2895, 0.6539, 0.8315], ["O", 0.1769, 0.6728, 0.6911], ["La", 0.6373, 0.6329, 0.8496], ["O", 0.8443, 0.133, 0.8858], ["O", 0.8525, 0.6978, 0.9647], ["N", 0.1173, 0.4862, 0.8411], ["La", 0.7659, 0.7012, 0.7376], ["La", 0.2382, 0.2387, 0.8065], ["La", 0.1232, 0.4416, 0.6692], ["O", 0.1013, 0.5167, 0.7529], ["O", 0.2277, 0.4752, 0.903], ["La", 0.536, 0.9638, 0.8671], ["O", 0.01, 0.9986, 0.6294], ["O", 0.7066, 0.4815, 0.7651], ["O", 0.6798, 0.8561, 0.6337], ["O", 0.4135, 0.2043, 0.7172], ["O", 0.5776, 0.5014, 0.8944], ["O", 0.4956, 0.4027, 0.8312], ["La", 0.6237, 0.3116, 0.806], ["O", 0.4894, 0.4798, 0.6325], ["O", 0.8445, 0.1664, 0.6327], ["La", 0.4519, 0.5947, 0.9292], ["O", 0.1762, 0.3168, 0.9633], ["La", 0.1737, 0.0111, 0.7342], ["La", 0.7067, 0.2068, 0.6642], ["O", 0.3322, 0.9214, 0.7484], ["La", 0.9923, 0.0282, 0.8791], ["La", 0.4399, 0.4136, 0.7412], ["O", 0.4973, 0.8215, 0.9074], ["Al", 0.2348, 0.4458, 0.8656], ["La", 0.3757, 0.2996, 0.6716], ["Al", 0.1889, 0.1671, 0.9494], ["La", 0.2897, 0.8222, 0.9312], ["Al", 0.1636, 0.0057, 0.646], ["O", 0.9018, 0.4614, 0.8972], ["La", 0.9513, 0.5713, 0.78], ["O", 0.3223, 0.6599, 0.9632], ["N", 0.1627, 0.8397, 0.6362], ["La", 0.3058, 0.6911, 0.7359], ["O", 0.1263, 0.9794, 0.7996], ["O", 0.9722, 0.0984, 0.8215], ["O", 0.4071, 0.2007, 0.7793], ["O", 0.0491, 0.783, 0.9116], ["O", 0.6353, 0.8589, 0.8385], ["N", 0.6563, 0.3175, 0.9608], ["La", 0.9112, 0.0389, 0.6707], ["O", 0.6573, 0.3376, 0.6333], ["La", 0.3313, 0.9529, 0.8026], ["La", 0.9734, 0.6885, 0.6693], ["O", 0.918, 0.8219, 0.8455], ["La", 0.7598, 0.5081, 0.93], ["La", 0.5528, 0.1244, 0.7383], ["La", 0.6071, 0.8531, 0.7895], ["O", 0.8167, 0.6684, 0.6338], ["O", 0.4695, 0.109, 0.91], ["O", 0.5783, 0.0547, 0.7871], ["O", 0.8212, 0.8067, 0.6913], ["O", 0.9992, 0.7515, 0.7423], ["O", 0.5183, 0.0247, 0.6318], ["Al", 0.5008, 0.1531, 0.9477], ["O", 0.2111, 0.2719, 0.8586], ["O", 0.6043, 0.5048, 0.7017], ["N", 0.4887, 0.9887, 0.9622], ["La", 0.3704, 0.851, 0.6633], ["O", 0.9952, 0.5057, 0.9624], ["La", 0.0027, 0.359, 0.927], ["N", 0.9165, 0.2472, 0.6973], ["O", 0.3402, 0.6583, 0.6346], ["O", 0.4717, 0.1233, 0.8432]]}, "structure_after_r2scan": {"lattice_angstrom": [[9.228, 5.328, 0.0], [-9.228, 5.328, 0.0], [0.0, 0.0, 45.928]], "sites_fractional": [["Si", 0.9962, 0.5003, 0.5989], ["Si", 0.1642, 0.8307, 0.5977], ["Si", 0.9987, 0.9986, 0.5935], ["Si", 0.168, 0.33, 0.5978], ["Si", 0.334, 0.6642, 0.5982], ["Si", 0.3317, 0.1634, 0.5941], ["Si", 0.4972, 0.4972, 0.5965], ["Si", 0.6681, 0.8383, 0.5979], ["Si", 0.5037, 0.0054, 0.596], ["Si", 0.6634, 0.3357, 0.5976], ["Si", 0.8285, 0.6674, 0.5975], ["Si", 0.836, 0.1678, 0.5965], ["C", 0.1659, 0.6646, 0.5847], ["C", 0.3326, 0.9971, 0.5826], ["C", 0.1663, 0.1663, 0.5818], ["C", 0.3319, 0.4985, 0.5835], ["C", 0.4995, 0.8341, 0.5841], ["C", 0.4979, 0.3321, 0.5826], ["C", 0.6635, 0.6678, 0.5838], ["C", 0.8328, 0.0008, 0.5825], ["C", 0.67, 0.1712, 0.5831], ["C", 0.8316, 0.5013, 0.5841], ["C", 0.9978, 0.8302, 0.5826], ["C", 0.0022, 0.3358, 0.5844], ["Si", 0.1664, 0.6661, 0.5427], ["Si", 0.3329, 0.9987, 0.5417], ["Si", 0.1667, 0.1672, 0.5413], ["Si", 0.3328, 0.4997, 0.5423], ["Si", 0.4997, 0.833, 0.5424], ["Si", 0.4999, 0.3332, 0.5417], ["Si", 0.666, 0.6671, 0.5423], ["Si", 0.8326, 0.9999, 0.5416], ["Si", 0.6676, 0.1679, 0.542], ["Si", 0.8332, 0.5001, 0.5425], ["Si", 0.9995, 0.8319, 0.5418], ["Si", 0.0007, 0.3343, 0.5426], ["C", 0.1667, 0.5, 0.5283], ["C", 0.3333, 0.8333, 0.5283], ["C", 0.1667, 1.0, 0.5283], ["C", 0.3333, 0.3333, 0.5283], ["C", 0.5, 0.6667, 0.5283], ["C", 0.5, 0.1667, 0.5283], ["C", 0.6667, 0.5, 0.5283], ["C", 0.8333, 0.8333, 0.5283], ["C", 0.6667, 1.0, 0.5283], ["C", 0.8333, 0.3333, 0.5283], ["C", 0.0, 0.6667, 0.5283], ["C", 0.0, 0.1667, 0.5283], ["Si", 0.1667, 0.5, 0.487], ["Si", 0.3333, 0.8333, 0.487], ["Si", 0.1667, 1.0, 0.487], ["Si", 0.3333, 0.3333, 0.487], ["Si", 0.5, 0.6667, 0.487], ["Si", 0.5, 0.1667, 0.487], ["Si", 0.6667, 0.5, 0.487], ["Si", 0.8333, 0.8333, 0.487], ["Si", 0.6667, 1.0, 0.487], ["Si", 0.8333, 0.3333, 0.487], ["Si", 0.0, 0.6667, 0.487], ["Si", 0.0, 0.1667, 0.487], ["C", 0.1667, 0.6667, 0.4733], ["C", 0.3333, 0.0, 0.4733], ["C", 0.1667, 0.1667, 0.4733], ["C", 0.3333, 0.5, 0.4733], ["C", 0.5, 0.8333, 0.4733], ["C", 0.5, 0.3333, 0.4733], ["C", 0.6667, 0.6667, 0.4733], ["C", 0.8333, 0.0, 0.4733], ["C", 0.6667, 0.1667, 0.4733], ["C", 0.8333, 0.5, 0.4733], ["C", 0.0, 0.8333, 0.4733], ["C", 0.0, 0.3333, 0.4733], ["Si", 0.1667, 0.6667, 0.4322], ["Si", 0.3333, 0.0, 0.4322], ["Si", 0.1667, 0.1667, 0.4322], ["Si", 0.3333, 0.5, 0.4322], ["Si", 0.5, 0.8333, 0.4322], ["Si", 0.5, 0.3333, 0.4322], ["Si", 0.6667, 0.6667, 0.4322], ["Si", 0.8333, 0.0, 0.4322], ["Si", 0.6667, 0.1667, 0.4322], ["Si", 0.8333, 0.5, 0.4322], ["Si", 0.0, 0.8333, 0.4322], ["Si", 0.0, 0.3333, 0.4322], ["C", 1.0, 0.5, 0.4186], ["C", 0.1667, 0.8333, 0.4186], ["C", 0.0, 0.0, 0.4186], ["C", 0.1667, 0.3333, 0.4186], ["C", 0.3333, 0.6667, 0.4186], ["C", 0.3333, 0.1667, 0.4186], ["C", 0.5, 0.5, 0.4186], ["C", 0.6667, 0.8333, 0.4186], ["C", 0.5, 1.0, 0.4186], ["C", 0.6667, 0.3333, 0.4186], ["C", 0.8333, 0.6667, 0.4186], ["C", 0.8333, 0.1667, 0.4186], ["Si", 1.0, 0.5, 0.3774], ["Si", 0.1667, 0.8333, 0.3774], ["Si", 0.0, 0.0, 0.3774], ["Si", 0.1667, 0.3333, 0.3774], ["Si", 0.3333, 0.6667, 0.3774], ["Si", 0.3333, 0.1667, 0.3774], ["Si", 0.5, 0.5, 0.3774], ["Si", 0.6667, 0.8333, 0.3774], ["Si", 0.5, 1.0, 0.3774], ["Si", 0.6667, 0.3333, 0.3774], ["Si", 0.8333, 0.6667, 0.3774], ["Si", 0.8333, 0.1667, 0.3774], ["C", 0.1667, 0.6667, 0.3637], ["C", 0.3333, 0.0, 0.3637], ["C", 0.1667, 0.1667, 0.3637], ["C", 0.3333, 0.5, 0.3637], ["C", 0.5, 0.8333, 0.3637], ["C", 0.5, 0.3333, 0.3637], ["C", 0.6667, 0.6667, 0.3637], ["C", 0.8333, 0.0, 0.3637], ["C", 0.6667, 0.1667, 0.3637], ["C", 0.8333, 0.5, 0.3637], ["C", 0.0, 0.8333, 0.3637], ["C", 0.0, 0.3333, 0.3637], ["H", 0.1667, 0.6667, 0.3404], ["H", 0.3333, 0.0, 0.3404], ["H", 0.1667, 0.1667, 0.3404], ["H", 0.3333, 0.5, 0.3404], ["H", 0.5, 0.8333, 0.3404], ["H", 0.5, 0.3333, 0.3404], ["H", 0.6667, 0.6667, 0.3404], ["H", 0.8333, 0.0, 0.3404], ["H", 0.6667, 0.1667, 0.3404], ["H", 0.8333, 0.5, 0.3404], ["H", 0.0, 0.8333, 0.3404], ["H", 0.0, 0.3333, 0.3404], ["Si", 0.999, 0.5035, 0.9982], ["Si", 0.163, 0.8364, 0.001], ["Si", 0.0021, 0.0009, 0.0012], ["Si", 0.1695, 0.335, 0.9996], ["Si", 0.3306, 0.6663, 0.9998], ["Si", 0.3374, 0.1661, 0.0019], ["Si", 0.5047, 0.4975, 0.9997], ["Si", 0.6597, 0.8244, 0.0001], ["Si", 0.4983, 0.995, 0.9987], ["Si", 0.6658, 0.3285, 0.998], ["Si", 0.8356, 0.672, 0.0006], ["Si", 0.8359, 0.1686, 0.9992], ["C", 0.1649, 0.6683, 0.0131], ["C", 0.3334, 0.999, 0.0141], ["C", 0.1688, 0.1682, 0.0136], ["C", 0.3357, 0.5004, 0.0126], ["C", 0.4976, 0.8304, 0.0138], ["C", 0.5019, 0.3317, 0.014], ["C", 0.6672, 0.6645, 0.0142], ["C", 0.832, 0.9978, 0.0122], ["C", 0.6676, 0.1643, 0.013], ["C", 0.8318, 0.5004, 0.0122], ["C", 0.9991, 0.8356, 0.0151], ["C", 0.0028, 0.3365, 0.0125], ["Si", 0.1662, 0.6668, 0.0545], ["Si", 0.3337, 0.9997, 0.055], ["Si", 0.1671, 0.1671, 0.0551], ["Si", 0.3338, 0.5001, 0.0544], ["Si", 0.4994, 0.833, 0.0547], ["Si", 0.5009, 0.3331, 0.0549], ["Si", 0.6666, 0.666, 0.055], ["Si", 0.8325, 0.9992, 0.0543], ["Si", 0.6667, 0.1661, 0.0542], ["Si", 0.8326, 0.4996, 0.0541], ["Si", 0.9995, 0.8336, 0.0555], ["Si", 0.0005, 0.3344, 0.0542], ["C", 0.1667, 0.5, 0.0684], ["C", 0.3333, 0.8333, 0.0684], ["C", 0.1667, 1.0, 0.0684], ["C", 0.3333, 0.3333, 0.0684], ["C", 0.5, 0.6667, 0.0684], ["C", 0.5, 0.1667, 0.0684], ["C", 0.6667, 0.5, 0.0684], ["C", 0.8333, 0.8333, 0.0684], ["C", 0.6667, 1.0, 0.0684], ["C", 0.8333, 0.3333, 0.0684], ["C", 0.0, 0.6667, 0.0684], ["C", 0.0, 0.1667, 0.0684], ["Si", 0.1667, 0.5, 0.1096], ["Si", 0.3333, 0.8333, 0.1096], ["Si", 0.1667, 1.0, 0.1096], ["Si", 0.3333, 0.3333, 0.1096], ["Si", 0.5, 0.6667, 0.1096], ["Si", 0.5, 0.1667, 0.1096], ["Si", 0.6667, 0.5, 0.1096], ["Si", 0.8333, 0.8333, 0.1096], ["Si", 0.6667, 1.0, 0.1096], ["Si", 0.8333, 0.3333, 0.1096], ["Si", 0.0, 0.6667, 0.1096], ["Si", 0.0, 0.1667, 0.1096], ["C", 0.1667, 0.6667, 0.1234], ["C", 0.3333, 0.0, 0.1234], ["C", 0.1667, 0.1667, 0.1234], ["C", 0.3333, 0.5, 0.1234], ["C", 0.5, 0.8333, 0.1234], ["C", 0.5, 0.3333, 0.1234], ["C", 0.6667, 0.6667, 0.1234], ["C", 0.8333, 0.0, 0.1234], ["C", 0.6667, 0.1667, 0.1234], ["C", 0.8333, 0.5, 0.1234], ["C", 0.0, 0.8333, 0.1234], ["C", 0.0, 0.3333, 0.1234], ["Si", 0.1667, 0.6667, 0.1645], ["Si", 0.3333, 0.0, 0.1645], ["Si", 0.1667, 0.1667, 0.1645], ["Si", 0.3333, 0.5, 0.1645], ["Si", 0.5, 0.8333, 0.1645], ["Si", 0.5, 0.3333, 0.1645], ["Si", 0.6667, 0.6667, 0.1645], ["Si", 0.8333, 0.0, 0.1645], ["Si", 0.6667, 0.1667, 0.1645], ["Si", 0.8333, 0.5, 0.1645], ["Si", 0.0, 0.8333, 0.1645], ["Si", 0.0, 0.3333, 0.1645], ["C", 1.0, 0.5, 0.1781], ["C", 0.1667, 0.8333, 0.1781], ["C", 0.0, 0.0, 0.1781], ["C", 0.1667, 0.3333, 0.1781], ["C", 0.3333, 0.6667, 0.1781], ["C", 0.3333, 0.1667, 0.1781], ["C", 0.5, 0.5, 0.1781], ["C", 0.6667, 0.8333, 0.1781], ["C", 0.5, 1.0, 0.1781], ["C", 0.6667, 0.3333, 0.1781], ["C", 0.8333, 0.6667, 0.1781], ["C", 0.8333, 0.1667, 0.1781], ["Si", 1.0, 0.5, 0.2193], ["Si", 0.1667, 0.8333, 0.2193], ["Si", 0.0, 0.0, 0.2193], ["Si", 0.1667, 0.3333, 0.2193], ["Si", 0.3333, 0.6667, 0.2193], ["Si", 0.3333, 0.1667, 0.2193], ["Si", 0.5, 0.5, 0.2193], ["Si", 0.6667, 0.8333, 0.2193], ["Si", 0.5, 1.0, 0.2193], ["Si", 0.6667, 0.3333, 0.2193], ["Si", 0.8333, 0.6667, 0.2193], ["Si", 0.8333, 0.1667, 0.2193], ["C", 0.1667, 0.6667, 0.233], ["C", 0.3333, 0.0, 0.233], ["C", 0.1667, 0.1667, 0.233], ["C", 0.3333, 0.5, 0.233], ["C", 0.5, 0.8333, 0.233], ["C", 0.5, 0.3333, 0.233], ["C", 0.6667, 0.6667, 0.233], ["C", 0.8333, 0.0, 0.233], ["C", 0.6667, 0.1667, 0.233], ["C", 0.8333, 0.5, 0.233], ["C", 0.0, 0.8333, 0.233], ["C", 0.0, 0.3333, 0.233], ["H", 0.1667, 0.6667, 0.2563], ["H", 0.3333, 0.0, 0.2563], ["H", 0.1667, 0.1667, 0.2563], ["H", 0.3333, 0.5, 0.2563], ["H", 0.5, 0.8333, 0.2563], ["H", 0.5, 0.3333, 0.2563], ["H", 0.6667, 0.6667, 0.2563], ["H", 0.8333, 0.0, 0.2563], ["H", 0.6667, 0.1667, 0.2563], ["H", 0.8333, 0.5, 0.2563], ["H", 0.0, 0.8333, 0.2563], ["H", 0.0, 0.3333, 0.2563], ["La", 0.9982, 0.6561, 0.866], ["O", 0.1422, 0.8457, 0.9656], ["La", 0.7051, 0.9804, 0.9334], ["O", 0.3386, 0.1648, 0.9646], ["O", 0.988, 0.5034, 0.6353], ["O", 0.381, 0.6033, 0.8477], ["Al", 0.937, 0.9381, 0.8125], ["O", 0.8494, 0.3262, 0.7901], ["O", 0.8186, 0.5291, 0.8307], ["N", 0.1404, 0.0422, 0.6833], ["O", 0.5432, 0.018, 0.6963], ["O", 0.504, 0.6801, 0.7501], ["O", 0.8637, 0.8856, 0.9182], ["O", 0.8505, 0.1739, 0.9635], ["O", 0.2682, 0.8076, 0.8485], ["La", 0.5954, 0.6651, 0.6659], ["La", 0.8901, 0.2756, 0.8384], ["O", 0.1705, 0.254, 0.7559], ["O", 0.313, 0.7321, 0.7944], ["O", 0.317, 0.1455, 0.6301], ["La", 0.9643, 0.271, 0.7481], ["O", 0.5178, 0.4936, 0.9643], ["O", 0.1741, 0.3195, 0.6337], ["O", 0.0287, 0.0117, 0.9643], ["O", 0.3303, 0.4678, 0.6953], ["La", 0.4054, 0.261, 0.8787], ["O", 0.8113, 0.8561, 0.784], ["Al", 0.9813, 0.8462, 0.9419], ["O", 0.1924, 0.16, 0.9126], ["O", 0.6392, 0.8005, 0.965], ["Al", 0.268, 0.6592, 0.8299], ["O", 0.172, 0.6707, 0.6909], ["La", 0.6279, 0.6412, 0.8504], ["O", 0.8502, 0.1436, 0.8891], ["O", 0.8513, 0.6993, 0.9647], ["N", 0.0981, 0.4926, 0.8407], ["La", 0.7634, 0.7067, 0.7384], ["La", 0.2289, 0.2538, 0.8064], ["La", 0.1259, 0.4425, 0.6689], ["O", 0.0834, 0.5104, 0.7526], ["O", 0.2166, 0.4937, 0.9023], ["La", 0.5121, 0.9597, 0.8676], ["O", 0.0088, 0.9987, 0.6291], ["O", 0.7022, 0.4884, 0.7653], ["O", 0.6785, 0.8535, 0.6337], ["O", 0.4013, 0.2159, 0.7167], ["O", 0.5643, 0.5047, 0.8949], ["O", 0.4833, 0.4116, 0.8315], ["La", 0.6154, 0.3261, 0.8062], ["O", 0.4922, 0.4866, 0.6322], ["O", 0.8434, 0.1668, 0.6323], ["La", 0.4376, 0.5887, 0.9307], ["O", 0.1765, 0.3214, 0.963], ["La", 0.1623, 0.02, 0.7334], ["La", 0.7071, 0.2107, 0.6635], ["O", 0.3215, 0.935, 0.747], ["La", 0.989, 0.0341, 0.8802], ["La", 0.4283, 0.4245, 0.7393], ["O", 0.4884, 0.8168, 0.9072], ["Al", 0.2233, 0.4587, 0.8651], ["La", 0.3822, 0.3019, 0.6689], ["Al", 0.1866, 0.1701, 0.9498], ["La", 0.2796, 0.8134, 0.9322], ["Al", 0.1584, 0.0017, 0.6459], ["O", 0.8846, 0.4628, 0.897], ["La", 0.9474, 0.578, 0.7821], ["O", 0.3177, 0.6598, 0.9639], ["N", 0.1587, 0.8364, 0.6358], ["La", 0.2855, 0.7007, 0.7376], ["O", 0.1186, 0.9937, 0.8023], ["O", 0.9627, 0.1138, 0.8214], ["O", 0.3965, 0.2116, 0.7798], ["O", 0.0521, 0.7925, 0.9113], ["O", 0.6245, 0.8715, 0.8384], ["N", 0.6531, 0.314, 0.9607], ["La", 0.9083, 0.0414, 0.67], ["O", 0.6516, 0.3379, 0.6332], ["La", 0.3228, 0.9674, 0.8017], ["La", 0.9656, 0.6774, 0.6681], ["O", 0.8997, 0.834, 0.8453], ["La", 0.7437, 0.5064, 0.9316], ["La", 0.5441, 0.1382, 0.7372], ["La", 0.5922, 0.8554, 0.7892], ["O", 0.8187, 0.671, 0.6334], ["O", 0.4664, 0.1168, 0.9092], ["O", 0.5692, 0.0561, 0.784], ["O", 0.8044, 0.8233, 0.6942], ["O", 0.9962, 0.7562, 0.7447], ["O", 0.5164, 0.0236, 0.6315], ["Al", 0.4946, 0.1516, 0.9473], ["O", 0.2011, 0.2846, 0.859], ["O", 0.6159, 0.5152, 0.7016], ["N", 0.4846, 0.9878, 0.9617], ["La", 0.3651, 0.8531, 0.6627], ["O", 0.9946, 0.5093, 0.9625], ["La", 0.9916, 0.3603, 0.927], ["N", 0.9124, 0.2491, 0.698], ["O", 0.3388, 0.6602, 0.6344], ["O", 0.4689, 0.1314, 0.8426]]}, "definitions": "The barrier for holes is the channel's valence edge less the insulator's, and that for electrons is the insulator's conduction edge less the channel's. By our own rule, the glass's valence edge passes over one filled level for every 20 anions, which in oxides usually puts it 0.2 to 0.7 eV under the highest, and with nitrogen can put it further. Its conduction edge passes over up to as many empty levels that are spread over fewer than ten atoms.", "run_times": ["r²SCAN and HSE06 on the channel's crystal (8 atoms): 8 s on 16 vCPUs (Intel Xeon).", "melt, quench and vibrations of the glass with PET-MAD, 6 runs (97 atoms): 1,445 to 1,793 s each on 4 vCPUs (AMD EPYC).", "r²SCAN relaxation of the glass in the DFT code, 6 runs (97 atoms): 278 to 640 s each on 16 vCPUs (AMD EPYC, Intel Xeon).", "levels of the glass in the DFT code, once with HSE06 and twice with dielectric-dependent PBE0, 6 runs (97 atoms): 256 to 972 s each on 16 vCPUs (AMD EPYC, Intel Xeon).", "melt and quench of the insulator on the channel with PET-MAD, 10 runs (267 atoms): 594 to 1,360 s each on 16 vCPUs (AMD EPYC, Intel Xeon).", "r²SCAN relaxation of the stack in the DFT code, 10 runs (363 atoms): 257 to 464 s each on 16 vCPUs (AMD EPYC, Intel Xeon)."]}